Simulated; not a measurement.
{"formula": "ScInCrF6", "space_group": "C2", "property": "refractive index and optical absorption", "method": {"name": "r²SCAN+U by independent particles, moved to HSE06's gap, without excitons, local fields, phonons or spin–orbit coupling", "program": "dft", "known_error": "We have no test on magnets, and in our tests on 54 other crystals with direct gaps over 1.2 eV, it missed the refractive index measured below the gap by 3% on average."}, "notes": ["In a magnet one shift for all transitions is crude, and those within an ion's own shell, which colour many such crystals, are missing.", "Spin–orbit coupling, which is left out, may change the gap and this spectrum.", "The onsets share the error of HSE06's gap. In our tests on 44 magnetic insulators of 3d metals, HSE06 missed the measured gap, mostly an edge of absorption, by 0.7 eV on average, and was usually too wide.", "Coordinates of k are in the reciprocal axes of the conventional cell.", "The remaining notes are on the crystal's structure and ground state.", "In our tests on five chlorides and bromides, the gap in r²SCAN with a U was up to 1.5 eV too narrow. We have tested no fluoride, whose gap may be several eV too narrow.", "r²SCAN+U can choose the wrong magnetic order, or give one to a crystal that really has none."], "caution": "Some of these results are doubtful; see the notes after them.", "values": {"refractive_index_at_long_wavelengths": 1.57, "electronic_permittivity": 2.46, "refractive_index_at_589_nm": 1.59, "refractive_index_at_589_nm_by_polarisation": {"at 3° from c": 1.58, "along b": 1.59, "nearly perpendicular to the bc plane": 1.6}, "birefringence_at_long_wavelengths": 0.013, "birefringence_at_589_nm": 0.014, "abbe_number": 35, "onset_of_direct_absorption_at_1_per_μm_eV": 4.23, "onset_above_band_gap_eV": 0.12, "onset_of_direct_absorption_at_10_per_μm_eV": 5.89, "direct_absorption_at_589_nm_per_μm": 0, "efficiency_of_an_ideal_solar_cell_0.5_μm_thick_by_direct_absorption_percent": 0.0}, "structure": {"cell": {"a": 5.813, "b": 9.477, "c": 5.778, "beta": 91.19}, "sites": [["Sc", "2a", 0, 0, 0], ["In", "2b", 0, 0.6815, 0.5], ["Cr", "2a", 0, 0.3354, 0], ["F", "4c", 0.1276, 0.1732, 0.1802], ["F", "4c", 0.1447, 0.8662, 0.2223], ["F", "4c", 0.1945, 0.4795, 0.1631]], "relaxed_in": "r²SCAN+U (U = 1 eV on Cr)", "starting_structure": "a calculated one from the Alexandria database"}, "ground_state": {"method": "r²SCAN+U", "program": "dft", "energy_above_hull_meV_per_atom": 119, "magnetic_order": "ferromagnetic", "kind_of_order_is_decided_in_this_method": false}, "notes_on_the_results": {"notes": ["Every transition is moved up by 1.70 eV, which makes the least direct gap 4.20 eV, as in HSE06. The band gap in HSE06 is 4.11 eV, and without phonons nothing is absorbed between the two.", "The transition across r²SCAN+U's least direct gap, at a point near k = (0.44, 0, −0.26), is weak: its Kane energy 2|p|²/m is 0.02 eV, as a mean over polarisations. The first transition at that point whose mean Kane energy is 1 eV or more lies 2.45 eV higher.", "Some polarisation reaches 1 per μm at 4.21 eV, but from 4.38 to 4.77 eV none does, and only at 5.00 eV do they all. The first polarisation lies at 15° from c and the last at 39° from c, 23° apart. In between, the strongest absorption falls back to 0.00 per μm, at 4.53 eV.", "Up to 11 eV, the mean ε₂, smoothed, has peaks of 2.8 at 6.6 eV, 2.9 at 7.7 eV, 0.62 at 9.0 eV and 2.7 at 10.1 eV.", "A weaker band lies below the main absorption, and the onset at 1 per μm may be either's.", "The remaining notes are on the crystal's structure and ground state.", "The magnetic order is undecided, since the lowest states are too close to rank with confidence."]}, "run_times": {"this_property": ["HSE06 single point with band energies (9 atoms, 45 k-points, bands at 8 k-points, spin-polarised): 48 s on 16 vCPUs (AMD EPYC).", "r²SCAN+U single point with independent-particle optics, 2 runs (9 atoms, 288 k-points, spin-polarised): 38 s (1 k-point for the optics, 25 empty bands) and 3.4 min (43 empty bands) on 16 vCPUs (AMD EPYC).", "Together these used 77 vCPU-minutes."]}}